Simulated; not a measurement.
{"formula": "AgPd3Se6", "space_group": "P2_1/m", "property": "Bader charges", "method": {"name": "r²SCAN, with Bader's analysis of the density", "program": "our DFT code", "known_error": "In our tests on over 100 crystals, our DFT code's and VASP's mean charges of an element differed by 0.01 e in the median, and by about 0.3 e at most, in perchlorates, where our DFT code's match a calculation with all the electrons."}, "notes": ["Sites are numbered by element in the order of the structure's list, and are given only where an element's atoms differ by 0.05 e or more.", "A Bader charge is not an oxidation state: in a salt it's usually smaller, and in an alloy it also counts how the atoms share the space.", "Our own script averages the atoms' charges, and gives any maximum of the density on a bond between two like atoms of a non-metal or metalloid to those atoms.", "Electrons between the atoms, as in an electride, count as an atom's unless the density has a maximum there.", "The remaining notes are on the crystal's structure and ground state.", "r²SCAN puts Cu's and Ag's filled d levels too high, so such a compound's gap is typically 0.6 to 1.1 eV too narrow, and can close."], "caution": "The crystal's structure or ground state is in some doubt; see the notes after the results.", "values": {"mean_charges_e": {"Ag": 0.38, "Pd": 0.25, "Se": -0.19}, "charges_of_unlike_sites_e": {"Pd1": 0.18, "Pd2": 0.29, "Pd3": 0.3, "Se1": -0.4, "Se2": -0.22, "Se3": -0.15, "Se4": -0.19, "Se5": -0.09, "Se6": -0.07}, "mean_basin_volumes_Å3": {"Ag": 20.7, "Pd": 17.8, "Se": 24.8}}, "structure": {"cell": {"a": 11.011, "b": 3.677, "c": 11.09, "beta": 95.87}, "sites": [["Ag", "2e", 0.1538, 0.25, 0.4873], ["Pd", "2e", 0.1066, 0.25, 0.2302], ["Pd", "2e", 0.3623, 0.25, 0.9096], ["Pd", "2e", 0.5313, 0.25, 0.3653], ["Se", "2e", -0.0132, 0.25, 0.6609], ["Se", "2e", 0.3236, 0.25, 0.6726], ["Se", "2e", 0.4893, 0.25, 0.1262], ["Se", "2e", 0.6111, 0.25, 0.5877], ["Se", "2e", 0.789, 0.25, 0.0603], ["Se", "2e", 0.775, 0.25, 0.843]], "relaxed_in": "r²SCAN", "starting_structure": "a calculated one from the Alexandria database"}, "ground_state": {"method": "r²SCAN", "program": "our DFT code", "energy_above_hull_meV_per_atom": 62, "magnetic_order": "none"}, "notes_on_the_results": {"notes": ["The remaining notes are on the crystal's structure and ground state.", "The crystal's relaxation moved far from the starting structure."]}, "run_times": {"this_property": ["Our DFT code, r²SCAN single point with Bader charges (20 atoms, 210 k-points): 19 s on 16 vCPUs (AMD EPYC)."]}}